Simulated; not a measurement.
{"formula": "LiCaN", "space_group": "Pnma", "property": "electronic permittivity and Born charges", "method": {"name": "HSE06 perturbation theory, with the ions held, on the structure from r²SCAN", "program": "dft", "known_error": "In our tests of HSE06 on 19 crystals without moments, the electronic permittivity was typically 2% from the measured one, and at worst 35% too low."}, "notes": ["The indices and the reflectance, at normal incidence, hold well below the gap and above the vibrations, and the polarisability is by Clausius and Mossotti's relation. A single permittivity is a mean over directions, and the single index and the reflectance follow from the mean electronic permittivity. The principal indices are listed lowest first, and the birefringence is their spread.", "Tensors have x along a and y in the plane of a and b, and a Born tensor is that of the atom at its site's listed position, with a row for each direction of the field.", "The structure's stability wasn't tested in HSE06.", "The remaining notes are on the crystal's structure and ground state.", "The gap in r²SCAN is typically 20 to 30% too narrow, by our tests."], "structure": {"cell": {"a": 8.453, "b": 3.643, "c": 5.507}, "sites": [["Li", "4c", 0.047, 0.25, 0.074], ["Ca", "4c", 0.156, 0.25, 0.5255], ["N", "4c", 0.4075, 0.25, 0.7393]], "relaxed_in": "r²SCAN", "starting_structure": "a calculated one from the Materials Project"}, "values": {"electronic_permittivity": 4.95, "refractive_index": 2.23, "principal_refractive_indices": [2.189, 2.22, 2.267], "birefringence": 0.078, "reflectance_below_the_gap": 0.144, "electronic_polarisability_Å3_per_formula_unit": 5.75, "electronic_permittivity_tensor": [[5.14, 0, 0], [0, 4.79, 0], [0, 0, 4.93]], "born_charges_e": [{"site": "Li", "mean": 0.79, "tensor": [[0.65, 0, 0.19], [0, 0.84, 0], [0.1, 0, 0.87]]}, {"site": "Ca", "mean": 1.99, "tensor": [[2.07, 0, -0.06], [0, 1.97, 0], [0.06, 0, 1.94]]}, {"site": "N", "mean": -2.78, "tensor": [[-2.72, 0, -0.04], [0, -2.82, 0], [-0.06, 0, -2.81]]}]}, "ground_state": {"method": "r²SCAN", "program": "dft", "energy_above_hull_meV_per_atom": 0, "magnetic_order": "none"}, "run_times": {"this_property": ["HSE06 single point (12 atoms, 36 k-points): 11 s on 16 vCPUs (AMD EPYC).", "HSE06 DFPT permittivity and Born charges with their ground state (12 atoms, 36 k-points, further k-points of its own for the field's response): 48 s on 16 vCPUs (AMD EPYC).", "Together these used 16 vCPU-minutes."]}}